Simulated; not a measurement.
{"fragment": "HI", "formula": "HI", "face": "NiSi₂(111)", "about": "Part of a network of reactions for the thermal atomic layer deposition of NiSi2 on itself. The slab was cut from the crystal at rev-vdW-DF2's lattice (a = 5.437 Å), and is 10.9 Å thick, with its lowest 50% of atoms held and Si outermost. In rev-vdW-DF2 it had the lowest surface energy of 18 endings of 9 low-index faces that aren't polar, each in its smallest cell, at chemical potentials midway between those of the film's equilibria with its two neighbouring solids. In rev-vdW-DF2's tests of this slab with Cl, CO and an adatom, a finer k-mesh than the energies' moved an energy of adsorption by up to 0.02 eV (2.5%), a wider cell (where the site was the same) by 0.009 eV (1.1%), and more held layers by 0.01 eV (1.2%), where the percentages are of those energies' mean size.", "method": "Plane-wave PAW DFT. rev-vdW-DF2 made the structures and vibrations, from starts that learned potentials proposed, and r²SCAN+rVV10, optB88-vdW and RPBE are single points on those structures. optB88-vdW is close kin to rev-vdW-DF2, so their agreement shows little, and RPBE has no dispersion, so it binds large fragments too weakly. A star marks what is adsorbed. Each fragment is alone in its cell on a clean face, where a film that grows is crowded and rough. Energies are electronic, with no zero-point energy unless they say so. The slab is Ni36Si72, with its lowest 54 atoms held, in a cell of 1.15 nm² by 30 Å, with a dipole correction. Its k-mesh is 2×2 shifted for structures and 3×3 shifted for energies, which are extrapolated from a Gaussian smearing of 0.2 eV. Each energy had a search for lower electronic states. rev-vdW-DF2's also tested for a magnet, and the other methods have spin only where it found one. Free molecules and solids were relaxed in rev-vdW-DF2 too, in cells and meshes of their own, and each method has one cutoff for them and the slab. Atoms count as bonded within 1.22 times the sum of their covalent radii plus 0.1 Å, and hollows of different stacking aren't told apart. Wavenumbers are with the slab held still, so by the reduced mass the stretch of a bond to one of its atoms is too low, by up to about half where that atom is much the lighter.", "search": "The learned potential PET-MAD relaxed 32 starts, which were made by docking it at random sites. It then tried 16 changes to the lowest. Another learned potential relaxed 48 more starts. DFT relaxed 5 of the proposed structures.", "known_errors": ["Against 9 binding energies of H, O and small molecules on Ru, Rh and Ir, derived from measurements, the mean absolute error was 0.33 eV (29% of the mean size) in rev-vdW-DF2, 0.49 (43%) in r²SCAN+rVV10, 0.33 (29%) in optB88-vdW and 0.29 (25%) in RPBE. In rev-vdW-DF2, all of them were too strong. RPBE's error is mostly that of NH₃ and two alkanes, which it binds too weakly or not at all. In rev-vdW-DF2, 7 differences between them of over 0.2 eV (0.61 on average) were 25% off, and 100% had the right sign. So rev-vdW-DF2 missed our pass mark (0.2 eV and 25%, with differences under 50% off and 85% right in sign). Trends between faces are barely tested. No measured case had a halogen, a precursor or a large ligand, or was on Mo or a compound.", "A random 75 early fragments were searched again, about three times as hard and from another seed. In rev-vdW-DF2 that found a state over 0.1 eV lower (3% of a mean formation energy) in 6 of them, by at most 0.8 eV. The larger ones among them had had about 50 to 65 starts on PET-MAD, where later ones have 112."], "first_starts_that_became_something_else_on_PET-MAD": {"H* + I*": 18}, "adsorption_energy_eV": {"reaction": "HI(g) → HI*", "rev-vdW-DF2": -0.28, "r²SCAN+rVV10": -0.27, "optB88-vdW": -0.32, "RPBE": 0.07, "range": "0.39 eV, 166% of their mean size (0.05 eV without RPBE)", "signs": "differ, but only by RPBE's"}, "desorption": {"about": "Whole, by detailed balance with an ideal gas, assuming that every collision sticks with no barrier, on 15 sites a nm². It may react sooner. The adsorbate's atoms vibrate harmonically on a rigid slab, with imaginary modes and those under 50 cm⁻¹ raised to that, which understates the entropy of what is loosely bound.", "°C": [200, 300, 400], "rev-vdW-DF2_zero_point_change_on_adsorbing_eV": 0.03, "free_energy_of_adsorption_at_10_Pa_eV": {"rev-vdW-DF2": [0.76, 0.97, 1.18], "r²SCAN+rVV10": [0.77, 0.98, 1.19], "optB88-vdW": [0.72, 0.93, 1.13]}, "log10_rate_constant_per_s": {"rev-vdW-DF2": [12.0, 12.4, 12.6], "r²SCAN+rVV10": [12.1, 12.4, 12.7], "optB88-vdW": [11.5, 12.0, 12.3], "range": [0.6, 0.4, 0.4]}, "unbound_at_this_structure_or_too_weakly_bound_for_a_rate_in": ["RPBE"]}, "in_rev-vdW-DF2": {"bonded": "no bond to the slab", "bonds_to_the_slab_Å": "none, and the nearest contact is 3.75 Å", "own_bonds_Å": {"I1–H2": 1.65}, "bader_charge_e": -0.01, "bader_charges_e": {"I1": 0.07, "H2": -0.08}, "work_function_eV": {"clean": 4.74, "with_it": 4.53}, "largest_move_of_a_slab_atom_Å": 0.01, "wavenumbers_cm-1": "11 12 36 223 225 2105", "poses_and_their_eV_above_it_on_the_structures_mesh": [["no bond to the slab", 0.0], ["no bond to the slab", 0.05]], "structure_Å": "I1 0.00 0.00 3.02; H2 0.00 0.00 4.67"}, "doubts": ["Some of these results are doubtful; see the notes after them."], "notes_on_the_results": {"doubts": ["In DFT 3 of its 5 starts didn't stay whole, and the lowest of those became H* + I*, so this minimum may be a high and short-lived one, whose energy is no guide to how strongly the face binds it."]}, "run_times": ["a search for a fragment's poses with the learned potential PET-MAD (110 atoms): 210 s on 16 vCPUs (AMD EPYC).", "relaxations with a learned potential, and not DFT (110 atoms): 7 s on one shared H100.", "rev-vdW-DF2 relaxation of a slab, 6 runs (108 to 110 atoms): 33 to 880 s each on 16 vCPUs (AMD EPYC, Intel Xeon).", "rev-vdW-DF2 single point on a slab, with a search for lower electronic states, 3 runs (108 to 110 atoms): 26 to 335 s each on 16 vCPUs (AMD EPYC).", "r²SCAN+rVV10 single point on a slab, with a search for lower electronic states, 2 runs (108 to 110 atoms): 154 to 201 s each on 16 vCPUs (AMD EPYC).", "optB88-vdW single point on a slab, with a search for lower electronic states, 2 runs (108 to 110 atoms): 47 to 84 s each on 16 vCPUs (AMD EPYC).", "RPBE single point on a slab, with a search for lower electronic states, 2 runs (108 to 110 atoms): 34 to 43 s each on 16 vCPUs (AMD EPYC).", "rev-vdW-DF2 force constants of an adsorbate by finite differences in the DFT code (110 atoms): 176 s on 16 vCPUs (AMD EPYC)."]}